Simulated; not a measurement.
{"formula": "RbTbCdTe3", "space_group": "Cmcm", "property": "phonon spectrum", "method": {"name": "harmonic phonons by finite displacements in r²SCAN+rVV10", "program": "Our DFT code for the forces and phonopy 4.13 for the interpolation, with our own scripts for the force constants and sums", "known_error": "In our tests of r²SCAN on insulators without moments, the highest optical frequency at Γ, without any longitudinal shift, was typically 1.3% from the measured one (91 crystals) and the entropy at 298 K 1.2% (62), with nine in ten within about 6 and 4%, but one soft polar mode was 30% too low."}, "notes": ["The force constants are from frozen waves at 6 distinct wavevectors, on a superlattice that is at least 8 Å across.", "The LO–TO splitting is from Born charges and ε∞ found by perturbation theory in our DFT code with r²SCAN.", "The optical frequencies at Γ are without the shift of the longitudinal modes.", "On a superlattice under 10 Å across the displacements may be off by 5% or more, since it has few of the long waves on which they rest.", "The sums over the modes are given whether or not the crystal survives to each temperature, and leave out anharmonicity and thermal expansion.", "The sums also lack the part of the 4f electrons that are held in the core.", "An instability between the calculated wavevectors could be missed, as could a weak one to a uniform strain.", "The Debye temperature is that of a Debye spectrum with the same mean frequency, and can lie far from the usual one, which rests on the sound waves.", "The dispersion's lines are in the reciprocal axes of the conventional cell, and run from Γ up to the wave that doubles the primitive cell. A point with * is interpolated, which is least sure for the lowest branches, and can make a real mode imaginary. At ζ = 0 the longitudinal modes have their shift for that direction. On a superlattice under 10 Å across, a low mode with * can be off by half or more, as one was in our test of HfVGe.", "Wavevectors q are in the reciprocal axes of the conventional cell. After ≡ comes the shortest equivalent one.", "Our tests of these vibrations against measurement had no crystal with a partly filled 4f shell in the core.", "The values leave out spin–orbit coupling.", "The remaining notes are on the crystal's structure and ground state.", "Tb is calculated as trivalent, with its 4f electrons held in the core, so their moment and levels are left out. Its PAW file is pslibrary's, regenerated with an added f projector that was set by agreement with VASP.", "The gap in r²SCAN+rVV10 is typically 20 to 30% too narrow, by our tests.", "With spin–orbit coupling a gap in r²SCAN+rVV10 is usually too narrow, so it needn't be nearer the real one than the gap without.", "The ground state's values with spin–orbit coupling are our DFT code's without it, plus the changes that VASP finds in r²SCAN, since our DFT code can't add it with our PAW files that hold 4f electrons in the core."], "caution": "The crystal's structure or ground state is in some doubt; see the notes after the results.", "values": {"has_imaginary_modes": false, "highest_frequency_cm-1": 173, "optical_frequencies_at_gamma_cm-1": [27, 39, 40, 44, 52, 53, 55, 58, 59, 66, 68, 68, 74, 79, 86, 90, 92, 97, 98, 99, 104, 109, 121, 122, 122, 127, 131, 132, 133, 145, 165, 166, 168], "highest_longitudinal_frequency_at_gamma_cm-1": 173, "frequencies_at_zone_boundary_cm-1": {"q = (1, 0, 0) ≡ (0, 1, 0)": [13, 24, 27, 32, 40, 43, 43, 47, 48, 48, 60, 61, 62, 68, 70, 74, 81, 86, 89, 97, 97, 98, 98, 104, 109, 119, 123, 123, 129, 131, 132, 133, 145, 162, 172, 172], "q = (0, 0, 1/2)": [15, 15, 24, 24, 39, 39, 50, 50, 51, 51, 60, 60, 67, 67, 73, 73, 78, 78, 88, 88, 97, 97, 105, 105, 123, 123, 125, 125, 131, 131, 137, 137, 153, 153, 171, 171], "q = (1, 0, 1/2) ≡ (0, 1, 1/2)": [25, 25, 32, 32, 40, 40, 48, 48, 51, 51, 57, 57, 65, 65, 70, 70, 81, 81, 88, 88, 97, 97, 104, 104, 124, 124, 126, 126, 129, 129, 132, 132, 154, 154, 172, 172], "q = (1/2, 1/2, 0)": [38, 41, 43, 46, 46, 47, 51, 58, 59, 59, 62, 70, 72, 74, 78, 82, 83, 87, 93, 95, 96, 105, 111, 111, 111, 113, 119, 121, 130, 130, 137, 143, 147, 153, 161, 169], "q = (1/2, 1/2, 1/2)": [40, 40, 43, 43, 51, 51, 53, 53, 61, 61, 67, 67, 72, 72, 76, 76, 86, 86, 92, 92, 100, 100, 108, 108, 118, 118, 120, 120, 129, 129, 142, 142, 147, 147, 166, 166]}, "dispersion_cm-1": {"(ζ, 0, 0)": {"ζ = 0": [0, 0, 0, 27, 39, 40, 44, 52, 53, 55, 58, 59, 66, 68, 68, 75, 79, 86, 90, 92, 97, 99, 104, 109, 121, 122, 122, 122, 127, 131, 133, 145, 153, 165, 166, 168], "ζ = 1/2*": [41, 42, 42, 43, 43, 49, 51, 57, 57, 60, 63, 69, 71, 76, 78, 79, 87, 88, 90, 96, 96, 105, 111, 111, 111, 113, 119, 121, 130, 130, 137, 143, 147, 153, 161, 169], "ζ = 1": [13, 24, 27, 32, 40, 43, 43, 47, 48, 48, 60, 61, 62, 68, 70, 74, 81, 86, 89, 97, 97, 98, 98, 104, 109, 119, 123, 123, 129, 131, 132, 133, 145, 162, 172, 172]}, "(0, ζ, 0)": {"ζ = 0": [0, 0, 0, 27, 39, 40, 44, 52, 53, 56, 58, 59, 66, 68, 68, 75, 86, 89, 90, 92, 97, 98, 99, 104, 109, 121, 122, 123, 127, 131, 132, 137, 145, 166, 168, 172], "ζ = 1/2*": [9, 16, 21, 28, 39, 41, 45, 46, 51, 52, 58, 63, 64, 68, 68, 74, 86, 86, 89, 95, 97, 98, 98, 104, 109, 120, 122, 123, 129, 131, 132, 135, 145, 163, 170, 172], "ζ = 1": [13, 24, 27, 32, 40, 43, 43, 47, 48, 48, 60, 61, 62, 68, 70, 74, 81, 86, 89, 97, 97, 98, 98, 104, 109, 119, 123, 123, 129, 131, 132, 133, 145, 162, 172, 172]}, "(0, 0, ζ)": {"ζ = 0": [0, 0, 0, 28, 39, 40, 44, 52, 53, 55, 58, 60, 66, 68, 71, 75, 79, 86, 90, 92, 97, 98, 99, 109, 121, 121, 122, 127, 131, 132, 133, 140, 145, 165, 166, 173], "ζ = 1/4*": [7, 13, 21, 25, 33, 44, 47, 48, 52, 57, 58, 60, 66, 67, 71, 76, 78, 85, 87, 89, 97, 98, 102, 107, 122, 122, 124, 127, 131, 132, 134, 139, 148, 160, 169, 172], "ζ = 1/2": [15, 15, 24, 24, 39, 39, 50, 50, 51, 51, 60, 60, 67, 67, 73, 73, 78, 78, 88, 88, 97, 97, 105, 105, 123, 123, 125, 125, 131, 131, 137, 137, 153, 153, 171, 171]}}, "density_of_states": {"bin_width_cm-1": 10, "percent_of_modes": [0, 1, 3, 5, 11, 9, 8, 9, 7, 8, 7, 5, 12, 3, 5, 3, 5, 1]}, "mean_frequency_cm-1": 91, "mean_frequency_by_element_cm-1": {"Rb": 65, "Tb": 88, "Cd": 101, "Te": 97}, "debye_temperature_of_the_mean_frequency_K": 174, "widest_gap_cm-1": 0, "zero_point_energy_meV_per_atom": 16.9, "vibrational_free_energy_meV_per_atom": {"50 K": 15, "100 K": 6, "200 K": -27, "298 K": -71, "600 K": -253, "1000 K": -555}, "vibrational_entropy_J_per_K_mol_atoms": {"50 K": 10.2, "100 K": 23.0, "200 K": 38.9, "298 K": 48.5, "600 K": 65.8, "1000 K": 78.5}, "isochoric_heat_capacity_J_per_K_mol_atoms": {"50 K": 14.8, "100 K": 21.3, "200 K": 23.9, "298 K": 24.5, "600 K": 24.8, "1000 K": 24.9}, "isochoric_specific_heat_at_298_K_J_per_g_K": 0.199, "mean_on_site_force_constant_N_per_m": {"Rb": 23, "Tb": 86, "Cd": 84, "Te": 82}, "rms_displacement_along_one_axis_at_298_K_Å": {"Rb": 0.17, "Tb": 0.117, "Cd": 0.133, "Te": 0.119}, "rms_displacement_along_one_axis_at_0_K_Å": {"Rb": 0.058, "Tb": 0.039, "Cd": 0.046, "Te": 0.042}, "rms_displacement_by_axis_at_298_K_Å": {"Rb": {"a": 0.146, "b": 0.149, "c": 0.207}, "Tb": {"a": 0.102, "b": 0.137, "c": 0.109}, "Cd": {"a": 0.126, "b": 0.153, "c": 0.119}, "Te": {"a": 0.113, "b": 0.126, "c": 0.119}}}, "structure": {"cell": {"a": 4.488, "b": 15.999, "c": 11.753}, "sites": [["Rb", "4c", 0, 0.2484, 0.25], ["Tb", "4a", 0, 0, 0], ["Cd", "4c", 0, 0.5389, 0.25], ["Te", "4c", 0, 0.9289, 0.25], ["Te", "8f", 0, 0.3695, 0.5484]], "relaxed_in": "r²SCAN+rVV10", "starting_structure": "a calculated one from the Open Quantum Materials Database"}, "ground_state": {"method": "r²SCAN+rVV10", "program": "our DFT code", "energy_above_hull_meV_per_atom": 0, "magnetic_order_without_4f_moments": "none"}, "notes_on_the_results": {"notes": ["The zone's boundary is listed only where a wave doubles the cell. The softest mode there has 53% of its kinetic energy on Te, 26% on Tb and 12% on Cd, and moves the atoms mostly along c.", "The spectrum has no gap wider than 6 cm⁻¹.", "The remaining notes are on the crystal's structure and ground state.", "The ground state's band edges weren't searched for again with spin–orbit coupling, so its gap with that may be too wide."]}, "run_times": {"this_property": ["Our DFT code, r²SCAN+rVV10 single point (12 atoms, 80 k-points): 32 s on 4 vCPUs (AMD EPYC).", "Our DFT code, r²SCAN+rVV10 single point, 55 runs: from 15 s (12 atoms, 80 k-points) to 56 s (24 atoms, 40 k-points) on 16 vCPUs, summing to 35 min.", "Our DFT code, r²SCAN DFPT permittivity and Born charges with their ground state (12 atoms, 48 k-points, 256-point k-mesh for the field's response in a reduced basis): 1.9 min on one H100 GPU.", "phonopy, phonon spectrum and thermal properties from given force constants (12 atoms): 3 s on 4 vCPUs (AMD EPYC).", "phonopy, phonon density of states from given force constants (12 atoms): 2 s on 4 vCPUs (AMD EPYC).", "phonopy, phonon dispersion from given force constants (12 atoms): 1 s on 4 vCPUs (AMD EPYC).", "Together these used 9.4 vCPU-hours and 1.9 min of an H100."]}}